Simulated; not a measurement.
{"formula": "Mg2NiIn2", "space_group": "Ibam", "property": "electric field gradients and quadrupole couplings", "method": {"name": "r²SCAN", "program": "our DFT code", "known_error": "In our tests on 74 crystals, 83 quadrupole couplings of various elements lay typically 10% from the measured ones, and within 25% four times in five, though small ones can be far off."}, "notes": ["The gradients are for atoms at rest. Vzz is the tensor's principal value of largest size. A coupling is the size of eQVzz/h, for the isotope's tabulated quadrupole moment Q (Stone, IAEA, INDC(NDS)-0833, 2021).", "Spin–orbit coupling is left out, which can move the gradients at and beside In. In our tests it moved some heavy elements' by next to nothing, and Bi's in Bi₂Se₃ by over half.", "The gradient at Ni is less sure than the known error says. In our repeats of gradients over 0.3 × 10²¹ V/m² that passed our other checks, our DFT code's and VASP's sizes differed by over a quarter at 17 of 48 sites of Ni and 12 of 44 of Ir, against 4% of all others."], "caution": "Some of these results are doubtful; see the notes after them.", "structure": {"cell": {"a": 6.282, "b": 12.008, "c": 5.379}, "sites": [["Mg", "8j", 0.1634, 0.1697, 0], ["Ni", "4a", 0, 0, 0.25], ["In", "8j", 0.1777, 0.4156, 0]], "relaxed_in": "r²SCAN", "starting_structure": "a calculated one from the Alexandria database"}, "values": {"sites": {"Mg": {"Vzz_1e21_V_per_m2": -1.52, "asymmetry": 0.91, "isotope": "25Mg", "quadrupole_coupling_size_MHz": 7.3, "highest_NQR_line_MHz": 1.96}, "Ni": {"Vzz_1e21_V_per_m2": 1.78, "asymmetry": 0.09, "isotope": "61Ni", "quadrupole_coupling_size_MHz": 6.98, "highest_NQR_line_MHz": 3.49}, "In": {"Vzz_1e21_V_per_m2": -10.8, "asymmetry": 0.37, "Vzz_axis": "at 31° to its shortest bond (to Ni)", "isotope": "115In", "quadrupole_coupling_size_MHz": 202, "highest_NQR_line_MHz": 33.3}}}, "ground_state": {"method": "r²SCAN", "program": "our DFT code", "energy_above_hull_meV_per_atom": 53, "magnetic_order": "none"}, "notes_on_the_results": {"notes": ["By Löwdin's projections, In's p orbital along the axis of Vzz holds 1.01 electrons, and the two across it 0.86 each on average. These counts move charge from anions to cations, so they compare only between sites with like neighbours, and to about 0.03 electron. In our tests an imbalance of under 0.2 electron followed the gradient poorly.", "At Mg and Ni, a coarser mesh of k-points may change the gradient by up to a quarter, or by 0.04 × 10²¹ V/m² where it is small.", "Where the asymmetry is near 1, Vzz's sign and axis say little."]}, "run_times": {"this_property": ["Our DFT code, r²SCAN single point with electric field gradients, 2 runs (10 atoms): 15 s (960 k-points) and 22 s (2,000 k-points) on 16 vCPUs (AMD EPYC).", "Our DFT code, r²SCAN single point (10 atoms, 432 k-points): 44 s on 4 vCPUs (AMD EPYC).", "Together these used 13 vCPU-minutes."]}}